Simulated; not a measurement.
{"formula": "CuTi4N3", "space_group": "P6_3/mmc", "property": "band gap", "method": {"name": "HSE06, without phonons or spin–orbit coupling", "program": "dft", "known_error": "In our tests HSE06 closed several narrow gaps, of up to 0.3 eV, and an optical one of 0.75 eV. A zero can also be false where the real crystal has a lower symmetry."}, "notes": ["The calculation keeps the crystal's symmetry, so it could miss a gap that needs orbitals or charges to order, or atoms to pair."], "structure": {"cell": {"a": 2.976, "c": 22.832}, "sites": [["Cu", "2c", "1/3", "2/3", 0.25], ["Ti", "4e", 0, 0, 0.1582], ["Ti", "4f", "1/3", "2/3", 0.0549], ["N", "2a", 0, 0, 0], ["N", "4f", "1/3", "2/3", 0.6081]], "relaxed_in": "r²SCAN", "starting_structure": "a calculated one from the Open Quantum Materials Database"}, "values": {"band_gap_eV": 0.0}, "ground_state": {"method": "r²SCAN", "program": "dft", "energy_above_hull_meV_per_atom": 78, "band_gap_eV": 0.0, "magnetic_order": "none"}, "run_times": {"this_property": ["HSE06 single point with band energies (16 atoms, 162 k-points, bands at 6 k-points): 33 s on 16 vCPUs (AMD EPYC).", "HSE06 single point (16 atoms, 162 k-points): 17 s on 16 vCPUs (AMD EPYC).", "Together these used 13 vCPU-minutes."]}}